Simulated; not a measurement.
{"formula": "Y2Au3Al6", "space_group": "P-62m", "property": "Mössbauer parameters", "of": {"nucleus": "197Au"}, "method": {"name": "r²SCAN", "program": "dft", "known_error": "Those of linear gold(I) were 11 to 38% too small, and those of square-planar gold(III) up to 1.9 mm/s off, most of all where the measured one is near zero."}, "notes": ["Spin–orbit coupling is left out, which can move the gradients at and beside Au. In our tests it moved some heavy elements' by next to nothing, and Bi's in Bi₂Se₃ by over half.", "The line was fitted to shifts from −1.47 to +2.45 mm/s, so one outside that range may be further off."], "structure": {"cell": {"a": 7.727, "c": 4.191}, "sites": [["Y", "2c", "1/3", "2/3", 0], ["Au", "3g", 0.3728, 0, 0.5], ["Al", "3f", 0.1946, 0, 0], ["Al", "3g", 0.6983, 0, 0.5]], "relaxed_in": "r²SCAN", "starting_structure": "a calculated one from the Alexandria database"}, "values": {"sites": {"Au": {"isomer_shift_mm_per_s": null, "quadrupole_splitting_mm_per_s": 0.76, "Vzz_1e21_V_per_m2": 6.57, "asymmetry": 0.76, "Vzz_axis": "at right angles to c"}}}, "ground_state": {"method": "r²SCAN", "program": "dft", "energy_above_hull_meV_per_atom": 33, "magnetic_order": "none"}, "notes_on_the_results": {"notes": ["The parameters are for atoms at rest. Velocities are for the γ ray of 77.3 keV. The splitting has the sign of eQVzz, for the ground level's tabulated quadrupole moment Q of +547 mb (Stone, IAEA, INDC(NDS)-0833, 2021).", "At Au the isomer shift comes out as +5.33 mm/s.", "At Au, a coarser mesh of k-points changes the quadrupole splitting by 0.05 mm/s.", "By Löwdin's projections in the DFT code, Au's d orbitals hold 9.53 electrons, and dxy + dx²−y² − (dxz + dyz)/2 − dz² is −0.03, with z along the axis of Vzz. These counts move charge from anions to cations, so they compare only between sites with like neighbours, and to about 0.03 electron. A positive imbalance makes Vzz more positive, but uneven p orbitals, which aren't counted, often outweigh it.", "The isomer shift is against a source in Pt, from the density at the nucleus by a straight line that is fitted to the measured shifts of 12 sites. It misses those by nearly a fifth of their range, so the shift isn't given as a value."]}, "run_times": {"this_property": ["r²SCAN single point with electric field gradients (11 atoms, 1,215 k-points): 2.7 min on 4 vCPUs (Intel Xeon).", "r²SCAN single point with electric field gradients on a coarser k-mesh as a check (11 atoms, 588 k-points): 30 s on 4 vCPUs (Intel Xeon).", "r²SCAN single point (11 atoms, 588 k-points): 31 s on 4 vCPUs (AMD EPYC).", "Together these used 15 vCPU-minutes."]}}